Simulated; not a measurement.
{"formula": "Ba3HfRu2O9", "space_group": "P6_3/mmc", "property": "magnetic moments under pressure", "method": {"name": "r²SCAN, from cells of slightly less and more volume with the shape and atoms relaxed, at 0 K", "program": "dft", "known_error": "In our tests of r²SCAN on three strongly magnetic metals, the net moment's fall with pressure was within 12% of the measured one in two of them, but three times too small in YFe₂, and in 29 crystals whose d ln m/d ln V was 1 or more, another meta-GGA found no magnetic order in half, and typically differed by a factor of two in the rest."}, "notes": ["The values leave out spin–orbit coupling.", "The remaining notes are on the crystal's structure and ground state.", "Without a U, r²SCAN can turn an insulating oxide or halide with moments into a metal.", "The magnetic orders were compared without spin–orbit coupling, which is strong on Ru, and can change which is lowest.", "r²SCAN can give a metal moments that are too large, or that the real one lacks, and can choose the wrong order."], "caution": "Some of these results are doubtful; see the notes after them.", "values": {"log_moment_slope_with_log_volume": 0.42, "hydrostatic_bulk_modulus_GPa": 146}, "structure": {"cell": {"a": 5.791, "c": 14.282}, "sites": [["Ba", "2b", 0, 0, 0.25], ["Ba", "4f", "1/3", "2/3", 0.0912], ["Hf", "2a", 0, 0, 0], ["Ru", "4f", "1/3", "2/3", 0.6634], ["O", "6h", 0.5111, 0.0222, 0.25], ["O", "12k", 0.1695, 0.339, 0.5828]], "relaxed_in": "r²SCAN", "starting_structure": "a guess, made by putting other elements into another crystal's structure, and relaxing or resizing it with learned potentials"}, "ground_state": {"method": "r²SCAN", "program": "dft", "energy_above_hull_meV_per_atom": 8, "magnetic_order": "antiferromagnetic"}, "notes_on_the_results": {"notes": ["With 2% less and more volume (steps of 0.02 in ln V), and the shape and atoms relaxed, in the same magnetic order, the pressure changes by +3.06 and −2.78 GPa, which is a bulk modulus of 146 GPa. Each 1% of volume changes a by 0.37% and c by 0.26%.", "The integral of the spin density's size, which is 0.13 μB per atom, changes by −0.84% when squeezed and by +0.83% when stretched, so d ln m/d ln V is 0.42.", "Its elastic constants didn't settle whether the structure is mechanically stable, and these results are for it with its symmetry kept.", "The remaining notes are on the crystal's structure and ground state.", "Spin–orbit coupling takes the ground state's density of states at the Fermi level from 0.14 to 0.19 per eV per atom."]}, "run_times": {"this_property": ["r²SCAN relaxation in a fixed cell, 6 runs (60 atoms, 120 k-points, spin-polarised): from 4.4 min (3 steps) to 6.2 min (5 steps) on 16 vCPUs, summing to 33 min."]}}